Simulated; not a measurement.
{"formula": "SrAuZnSi2", "space_group": "I-4m2", "property": "relaxed structure and formation energy", "method": {"name": "r²SCAN", "program": "our DFT code", "known_error": "On alloys and other crystals with few anions or none in our tests, it missed measured formation enthalpies by 0.05 eV per atom and volumes by 1.5% on average. Its competing phases and elements may have used any of our builds. Put on one zero, their energies agreed within 0.13 meV per atom in nine of ten, but about one magnetic run in fifty ended in another state."}, "notes": ["A learned potential took the relaxation's first steps, and DFT finished it. No distortion of lower symmetry was looked for, except any that an order of spins or orbitals brings, so the crystal may be unstable against one.", "The values with spin–orbit coupling rest on a further run, with no atom moved. All the others leave it out. In our tests on six compounds, our DFT code and VASP differed by 0.01 eV per atom on average in the coupling's effect on the formation energy.", "The hull is built from a list of measured and predicted phases of these elements, in the same method. Most of those were relaxed by a learned potential and then loosely by DFT, which in a few left the potential's cell as it was.", "In our tests the cohesive energies of 22 transition metals missed by 0.4 eV per atom on average, and a compound carries its elements' errors in proportion.", "The states at the Fermi level are averaged over about 0.1 eV.", "The formation energy is relative to fcc Sr (ferromagnetic in r²SCAN, unlike the real metal; the moments lower that metal by about 8 meV per Sr atom), fcc Au, hcp Zn and diamond Si.", "Our list of phases has no other structure of this formula, so none was compared."], "values": {"formation_energy_eV_per_atom": -0.469, "energy_above_hull_meV_per_atom": 17, "cohesive_energy_eV_per_atom": 3.67, "band_gap_eV": 0.0, "states_at_fermi_level_per_eV_per_atom": 0.22, "unenhanced_sommerfeld_coefficient_mJ_per_K2_per_mol_of_atoms": 0.52, "density_g_per_cm3": 7.0, "volume_Å3_per_atom": 19.26, "magnetic_order": "none", "formation_energy_with_spin_orbit_eV_per_atom": -0.479, "band_gap_with_spin_orbit_eV": 0.0, "states_at_fermi_level_with_spin_orbit_per_eV_per_atom": 0.22, "dimensions_of_bonding": 3, "is_polar": false, "nearest_neighbours_Å": {"Si–Si": 2.38, "Au–Si": 2.57, "Zn–Si": 2.57, "Sr–Si": 3.27}, "neighbours": {"Sr": "8 Si at 3.27 Å, 4 Au at 3.37 Å and 4 Zn at 3.37 Å", "Au": "4 Si at 2.57 Å, 4 Zn at 3.05 Å and 4 Sr at 3.37 Å", "Zn": "4 Si at 2.57 Å, 4 Au at 3.05 Å and 4 Sr at 3.37 Å", "Si": "1 Si at 2.38 Å, 2 Au at 2.57 Å, 2 Zn at 2.57 Å and 4 Sr at 3.27 Å"}, "lowest_mixture_of_other_formulas": [{"formula": "Sr2AuSi3", "space_group": "Fmmm", "share_of_atoms": 0.507, "formation_energy_eV_per_atom": -0.692, "structure_is_from": "OQMD"}, {"formula": "SrAu4Zn9", "space_group": "I4/mcm", "share_of_atoms": 0.311, "formation_energy_eV_per_atom": -0.346, "structure_is_by_analogy": true}, {"formula": "Si", "share_of_atoms": 0.138}, {"formula": "SrAu3Si", "space_group": "P4/nmm", "share_of_atoms": 0.044, "formation_energy_eV_per_atom": -0.606, "structure_is_by_analogy": true}], "energy_above_that_mixture_meV_per_atom": 17}, "structure": {"cell": {"a": 4.306, "c": 10.384}, "sites": [["Sr", "2a", 0, 0, 0], ["Au", "2c", 0, 0.5, 0.25], ["Zn", "2d", 0, 0.5, 0.75], ["Si", "4e", 0, 0, 0.3853]], "relaxed_in": "r²SCAN", "before_relaxation": {"source": "a calculated one from the Open Quantum Materials Database", "space_group": "I-4m2", "cell": {"a": 4.342, "c": 10.42}, "sites": [["Sr", "2a", 0, 0, 0], ["Au", "2c", 0, 0.5, 0.25], ["Zn", "2d", 0, 0.5, 0.75], ["Si", "4e", 0, 0, 0.3854]]}}, "notes_on_the_results": {"notes": ["No lower state came from starting with parallel spins."]}, "run_times": {"relaxation_and_ground_state": ["The learned potential PET-MAD, first guess at the structure, which DFT may not use (5 atoms): 14 s on 4 vCPUs (Intel Xeon).", "Our DFT code, r²SCAN single point, 5 runs (5 atoms): from 7 s (400 k-points, light settings) to 12 s (400 k-points, spin-polarised, light settings) on 4 vCPUs (AMD EPYC), summing to 46 s.", "Our DFT code, r²SCAN relaxation, 2 runs (5 atoms, 5 steps): 13 s (400 k-points) and 20 s (864 k-points) on 4 vCPUs (AMD EPYC).", "Our DFT code, r²SCAN single point with band energies (5 atoms, 512 k-points, bands at 199 k-points): 17 s on 4 vCPUs (AMD EPYC).", "Our DFT code, r²SCAN single point with density of states (5 atoms, 243 k-points, 1,944-point k-mesh for the density of states): 18 s on 4 vCPUs (AMD EPYC).", "Our DFT code, r²SCAN+SOC single point with density of states (5 atoms, 243 k-points, 1,944-point k-mesh for the density of states): 24 s on 16 vCPUs (AMD EPYC).", "Together these used 15 vCPU-minutes."]}}